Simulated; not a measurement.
{"formula": "Ca2CrN3", "space_group": "C2/c", "property": "Bader charges", "method": {"name": "r²SCAN, with Bader's analysis of the density", "program": "our DFT code", "known_error": "In our tests on over 100 crystals, our DFT code's and VASP's mean charges of an element differed by 0.01 e in the median, and by about 0.3 e at most, in perchlorates, where our DFT code's match a calculation with all the electrons."}, "notes": ["Sites are numbered by element in the order of the structure's list, and are given only where an element's atoms differ by 0.05 e or more.", "A Bader charge is not an oxidation state: in a salt it's usually smaller, and in an alloy it also counts how the atoms share the space.", "Our own script averages the atoms' charges, and gives any maximum of the density on a bond between two like atoms of a non-metal or metalloid to those atoms.", "The remaining notes are on the crystal's structure and ground state.", "r²SCAN can choose the wrong magnetic order, or give one to a crystal that really has none."], "caution": "The crystal's structure or ground state is in some doubt; see the notes after the results.", "values": {"mean_charges_e": {"Ca": 1.49, "Cr": 1.67, "N": -1.55}, "charges_of_unlike_sites_e": {"N1": -1.49, "N2": -1.52, "N3": -1.59, "N4": -1.56}, "mean_basin_volumes_Å3": {"Ca": 12.4, "Cr": 8.0, "N": 16.2}}, "structure": {"cell": {"a": 5.461, "b": 10.364, "c": 11.531, "beta": 91.29}, "sites": [["Ca", "8f", 0.2321, 0.1106, 0.4217], ["Ca", "8f", 0.2383, 0.2007, 0.854], ["Cr", "8f", 0.2388, 0.4988, 0.3383], ["N", "4e", 0, 0.0122, 0.25], ["N", "4e", 0, 0.5735, 0.25], ["N", "8f", 0.1995, 0.3355, 0.3679], ["N", "8f", 0.2226, 0.0936, 0.0389]], "relaxed_in": "r²SCAN", "starting_structure": "a guess, made by putting other elements into another crystal's structure, and relaxing or resizing it with learned potentials"}, "ground_state": {"method": "r²SCAN", "program": "our DFT code", "energy_above_hull_meV_per_atom": 39, "magnetic_order": "antiferromagnetic"}, "notes_on_the_results": {"notes": ["The remaining notes are on the crystal's structure and ground state.", "The crystal lies 39 meV per atom above another structure of this formula, a measured one (COD 7012864) in space group P-1.", "Calculated moments can open a gap as narrow as this crystal's in one that is really a metal, as r²SCAN's do in TaSe₂, though a real gap may also be wider."]}, "run_times": {"this_property": ["Our DFT code, r²SCAN single point with Bader charges (48 atoms, 160 k-points, spin-polarised): 13 min on 16 vCPUs (AMD EPYC)."]}}